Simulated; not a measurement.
{"formula": "CsKCuAs", "space_group": "P2_1/m", "property": "relaxed structure and formation energy", "method": {"name": "r²SCAN+rVV10", "program": "dft"}, "notes": ["The hull is built from a list of measured and predicted phases of these elements, in the same method. Most of those were relaxed by a learned potential and then loosely by DFT, which in a few left the potential's cell as it was.", "In our tests the cohesive energies of 22 transition metals missed by 0.4 eV per atom on average, and a compound carries its elements' errors in proportion.", "The formation energy is relative to bcc Cs, bcc K, fcc Cu and grey As.", "Our list of phases has no other structure of this formula, so none was compared."], "caution": "Some of these results are doubtful; see the notes after them.", "structure": {"cell": {"a": 5.977, "b": 5.926, "c": 7.294, "beta": 111.47}, "sites": [["Cs", "2e", 0.4224, 0.25, 0.8257], ["K", "2e", 0.7745, 0.25, 0.5184], ["Cu", "2a", 0, 0, 0], ["As", "2e", 0.1582, 0.25, 0.2595]], "relaxed_in": "r²SCAN+rVV10", "before_relaxation": {"source": "a calculated one from the Open Quantum Materials Database", "space_group": "P2_1/m", "cell": {"a": 6.338, "b": 6.126, "c": 6.951, "beta": 109.17}, "sites": [["Cs", "2e", 0.4557, 0.25, 0.8237], ["K", "2e", 0.8103, 0.25, 0.511], ["Cu", "2a", 0, 0, 0], ["As", "2e", 0.1975, 0.25, 0.2523]]}}, "values": {"formation_energy_eV_per_atom": -0.449, "energy_above_hull_meV_per_atom": 0, "cohesive_energy_eV_per_atom": 2.67, "band_gap_eV": 0.95, "gap_is_direct": true, "least_direct_gap_eV": 0.95, "density_g_per_cm3": 4.29, "volume_Å3_per_atom": 30.06, "magnetic_order": "none", "dimensions_of_bonding": 3, "is_polar": false, "nearest_neighbours_Å": {"Cu–As": 2.32, "K–As": 3.33, "Cs–Cu": 3.54}, "neighbours": {"Cs": "4 Cu at 3.54 Å, 4 K (1 at 3.59, 1 at 3.70 and 2 at 3.78 Å), 2 Cs at 3.79 Å and 4 As (1 at 3.84, 1 at 4.02 and 2 at 4.07 Å) [3 more As at 4.38 to 4.43 Å]", "K": "4 As (2 at 3.33, 1 at 3.46 and 1 at 3.47 Å), 2 Cu at 3.59 Å and 4 Cs (1 at 3.59, 1 at 3.70 and 2 at 3.78 Å) [KAs₄ tetrahedron, angles 100 to 126°]", "Cu": "2 As at 2.32 Å (180° apart), 2 Cu at 2.96 Å and 4 Cs at 3.54 Å", "As": "2 Cu at 2.32 Å (80° apart), 4 K (2 at 3.33, 1 at 3.46 and 1 at 3.47 Å) and 4 Cs (1 at 3.84, 1 at 4.02 and 2 at 4.07 Å)"}, "lowest_mixture_of_other_formulas": [{"formula": "Cs2CuAs", "space_group": "Cmcm", "share_of_atoms": 0.5, "formation_energy_eV_per_atom": -0.447, "structure_is_by_analogy": true}, {"formula": "K2CuAs", "space_group": "Cmcm", "share_of_atoms": 0.5, "formation_energy_eV_per_atom": -0.445, "structure_is_from": "the Materials Project"}], "energy_above_that_mixture_meV_per_atom": -3}, "notes_on_the_results": {"notes": ["DFT reaches this structure both by itself and after a learned potential has taken the relaxation's first steps. No distortion of lower symmetry was looked for, except any that an order of spins or orbitals brings, so the crystal may be unstable against one.", "The relaxed crystal is itself among the listed phases, one from OQMD.", "No moments survive from a start with parallel spins.", "The band gap is direct, at the zone-boundary point k = (0, 0, 0.5). Here k is in the reciprocal axes of the conventional cell.", "At its size, the gap in r²SCAN+rVV10 is typically 20 to 40% too narrow, by our tests, and can be under half the real one."], "on_the_method": {"known_error": "On compounds with a large volume per atom in our tests, it missed measured formation enthalpies by 0.06 eV per atom and volumes by 1.7% on average. Its competing phases and elements may have used any of our builds. Put on one zero, their energies agreed within 0.13 meV per atom in nine of ten, but about one magnetic run in fifty ended in another state."}}, "run_times": {"relaxation_and_ground_state": ["The learned potential PET-MAD, first guess at the structure, which DFT may not use (8 atoms): 12 s on 4 vCPUs (AMD EPYC).", "r²SCAN+rVV10 single point, 4 runs (8 atoms): from 19 s (36 k-points, spin-polarised) to 35 s (160 k-points) on 4 vCPUs (Intel Xeon), summing to 1.8 min.", "r²SCAN+rVV10 relaxation, 3 runs (8 atoms): from 14 s (40 k-points, 2 steps) to 20 s (24 k-points, 5 steps) on 4 vCPUs (Intel Xeon), summing to 54 s.", "r²SCAN+rVV10 single point with band energies (8 atoms, 40 k-points, bands at 107 k-points): 11 s on 16 vCPUs (Intel Xeon).", "r²SCAN+rVV10 single point with band energies (8 atoms, 40 k-points, bands at 24 k-points): 17 s on 4 vCPUs (Intel Xeon).", "Together these used 16 vCPU-minutes."]}}